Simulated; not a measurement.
{"material": "Mo(110) on CaMoO₄(112) (scheelite structure)", "family": "metal films on oxides and halides", "design": {"metal": "Mo(110)", "substrate": "CaMoO4(112)"}, "interface": "Mo(110) on CaMoO₄(112) (scheelite structure)", "metal_structure": "bcc", "model": "A clean film on a clean face, at 0 K. It is strained to a common cell with at least six of its atoms to a layer, and never to a smaller one or a multiple of that, even where the two lattices match, so it usually meets the face at many different sites. The work of adhesion is the work to part them, or twice the metal's surface energy if that is less. The contact angle follows from it by the Young–Dupré equation.", "method": "r²SCAN+rVV10 with PAW at 450 eV, in the DFT code. The learned potential PET-MAD searched for the face's reconstruction and the film's placing, and DFT relaxed the lowest that it found, with the ceramic's lower half held and the film's outer layers rigid. There is no dipole correction. Each material's crystal and surface energy, and an insulator's band edges, were calculated once beforehand, and aren't among this design's timed runs.", "check_against_measurements": {"summary": "The work of adhesion was compared with published wetting, mostly read at second hand (Harding 1970, Ogino 1973, Li 1992, Gladkikh 2015, and others). Nearly all is of liquid drops, whose works were divided by 0.78, the median ratio of the liquids' measured tensions to the calculated surface energies. On 46 pairs, changes were 0.73 J/m² off, against 0.84 for predicting none, but changes of substrate alone were no better than predicting none, and Fe, Co and Ni on silica came out about 1 J/m² too low. So the least change is supported only for a change of metal. A single contact angle, fitted to all pairs, does better, at 0.60. Pairs that reacted in the laboratory were left out, though some are allowed here, such as Ti on MgO. The angle was not scored, and the height and the barrier are unchecked. Three pairs that were found later, on Y₂O₃ and BaTiO₃, were missed by 0.4 to 0.6 J/m², and leave those figures nearly as they are. Only 16 of the listed crystals were compared, so the rest are unchecked, as are films of Sb, Bi and compounds.", "properties": {"work of adhesion": {"bar": "missed, with an error in a change of 0.73 J/m² where at most 0.45 was allowed, and 73% of signs right where 80% were needed", "least_change_taken_as_resolved": "0.8 J/m²"}}, "failed": {"a work of adhesion's change between two substrates": "an error in a change of 0.68 J/m², against a bar of 0.45 and 0.60 for predicting no change"}}, "known_limit": "The work to part is the strained film's, while the metal's surface energy is the unstrained one. The contact angle, the cap on the work of adhesion and any interface energy therefore mix the two, and may be biased where the strain changes the film's area by over 5%, as it does in this cell. The size of that bias wasn't calculated.", "warnings": ["A barrier below about 1 eV may be no barrier at all, since r²SCAN's Fermi level stops near its own conduction edge, which lies up to 0.8 eV below HSE06's.", "There is no Hubbard U, and no spin unless the metal is a magnet, so electrons that pass to the oxide's cations are poorly described."], "work_of_adhesion_J_per_m2": 1.41, "work_to_part_J_per_m2": 1.41, "work_to_part_before_sides_relax_J_per_m2": 3.51, "work_to_part_by_PET_MAD_J_per_m2": 0.92, "given_back_as_sides_relax_J_per_m2": {"film": 0.25, "ceramic": 1.84}, "contact_angle_degrees": 125, "metal_surface_energy_J_per_m2": 3.37, "ceramic_surface_energy_mean_of_both_faces_J_per_m2": 0.8, "first_layer_above_highest_ceramic_atom_angstrom": 1.24, "first_layer_to_nearest_ceramic_atom": {"Mo–O": {"least_angstrom": 2.05, "mean_angstrom": 2.32, "film_atoms": 15, "film_atoms_near_the_least": 12, "near_means_within_angstrom": 0.35}, "Mo–Ca": {"least_angstrom": 3.11, "mean_angstrom": 3.63, "film_atoms": 15, "film_atoms_near_the_least": 5, "near_means_within_angstrom": 0.35}, "Mo–Mo": {"least_angstrom": 2.76, "mean_angstrom": 3.56, "film_atoms": 15, "film_atoms_near_the_least": 4, "near_means_within_angstrom": 0.35}}, "in_the_top_angstrom_of_a_cell_of_the_bare_face": "2 O", "area_angstrom2": 99.2, "film_principal_strains": [-0.0091, -0.0446], "angle_as_laid_between_film_shortest_in_plane_bond_and_face_shortest_repeat_degrees": 0.0, "k_mesh": [4, 2, 1], "electron_barrier_with_HSE06_edges_eV": 0.61, "ceramic_HSE06_gap_on_its_mesh_eV": 4.86, "barrier_range_over_the_middle_atoms_eV": 0.95, "barrier_definition": "The bulk's HSE06 conduction edge, lined up on the electrostatic potential at the slab's middle atoms, less the slab's r²SCAN+rVV10 Fermi level. The range is the span of those atoms' line-ups. That span is between single sites of a thin, relaxed slab, and isn't the mean's error. In 173 test designs the innermost atoms alone moved the mean by at most about 0.25 eV.", "bulk_HSE06_and_r2SCAN_edges_seconds_on_16_CPUs": 61, "crystals": ["CaMoO₄ is indexed in I41/a, with a = 5.202 Å, c = 11.306 Å, as DFT relaxed it. It started from the Crystallography Open Database's entry 1570754, which PET-MAD relaxed first."], "structure_relaxed_by_PET_MAD": {"cell_angstrom": [[-7.357, 0.0, 0.0], [0.0, -13.488, 0.0], [0.0, 0.0, 28.571]], "elements": ["O", "O", "O", "O", "O", "O", "O", "O", "Ca", "Ca", "Ca", "Ca", "Mo", "Mo", "Mo", "Mo", "O", "O", "O", "O", "O", "O", "O", "O", "O", "O", "O", "O", "O", "O", "O", "O", "Ca", "Ca", "Ca", "Ca", "Mo", "Mo", "Mo", "Mo", "O", "O", "O", "O", "O", "O", "O", "O", "O", "O", "O", "O", "O", "O", "O", "O", "Ca", "Ca", "Ca", "Ca", "Mo", "Mo", "Mo", "Mo", "O", "O", "O", "O", "O", "O", "O", "O", "Mo", "Mo", "Mo", "Mo", "Mo", "Mo", "Mo", "Mo", "Mo", "Mo", "Mo", "Mo", "Mo", "Mo", "Mo", "Mo", "Mo", "Mo", "Mo", "Mo", "Mo", "Mo", "Mo", "Mo", "Mo", "Mo", "Mo", "Mo", "Mo", "Mo", "Mo", "Mo", "Mo", "Mo", "Mo", "Mo", "Mo", "Mo", "Mo", "Mo", "Mo", "Mo", "Mo", "Mo", "Mo", "Mo", "Mo", "Mo", "Mo", "Mo", "Mo", "Mo", "Mo", "Mo", "Mo", "Mo", "Mo", "Mo", "Mo", "Mo"], "positions_angstrom": [[-1.695, -0.825, 5.5], [-1.695, -7.569, 5.5], [-1.399, -4.53, 6.372], [-1.399, -11.275, 6.372], [-6.949, -2.342, 6.59], [-6.949, -9.086, 6.59], [-5.829, -4.943, 6.787], [-5.829, -11.687, 6.787], [-5.646, -0.516, 7.315], [-5.646, -7.26, 7.315], [-3.587, -4.119, 7.288], [-3.587, -10.863, 7.288], [-1.885, -0.638, 7.173], [-1.885, -7.382, 7.173], [-7.3, -3.962, 7.171], [-7.3, -10.707, 7.171], [-3.403, -6.41, 7.366], [-3.403, -13.154, 7.366], [-2.314, -2.236, 7.869], [-2.314, -8.981, 7.869], [-0.401, -13.444, 7.966], [-0.401, -6.7, 7.966], [-5.136, -2.64, 8.541], [-5.136, -9.384, 8.541], [-0.275, -3.972, 8.938], [-0.275, -10.716, 8.938], [-5.15, -6.634, 9.483], [-5.15, -13.378, 9.483], [-3.348, -4.417, 9.581], [-3.348, -11.161, 9.581], [-2.224, -0.264, 10.025], [-2.224, -7.008, 10.025], [-1.839, -2.646, 10.274], [-1.839, -9.391, 10.274], [0.0, -6.019, 10.274], [0.0, -12.763, 10.274], [-5.518, -2.646, 10.274], [-5.518, -9.391, 10.274], [-3.678, -6.019, 10.274], [-3.678, -12.763, 10.274], [-6.941, -1.649, 10.519], [-6.996, -8.386, 10.734], [-5.835, -4.246, 11.045], [-5.837, -10.979, 10.988], [-4.104, -2.058, 11.202], [-4.035, -8.768, 11.035], [-1.566, -4.533, 11.615], [-1.553, -11.453, 11.744], [-3.853, -5.994, 12.095], [-4.042, -12.765, 12.008], [-1.306, -1.75, 12.598], [-1.524, -8.986, 12.734], [-7.296, -6.322, 12.629], [-6.642, -13.389, 12.975], [-5.784, -2.433, 13.922], [-5.778, -9.047, 13.07], [-5.546, -4.658, 13.356], [-5.463, -11.416, 13.35], [-3.478, -1.293, 13.338], [-3.654, -8.088, 13.262], [-1.865, -5.102, 13.269], [-1.933, -11.076, 13.452], [-7.33, -1.311, 13.766], [-7.288, -8.109, 13.016], [-3.262, -4.07, 14.074], [-3.497, -10.198, 14.099], [-2.338, -6.586, 14.468], [-2.612, -12.651, 14.228], [-0.466, -4.492, 14.467], [-0.297, -11.139, 14.307], [0.014, -7.821, 14.892], [-1.674, -1.833, 15.036], [-10.577, -15.112, 16.46], [-8.034, -14.076, 16.351], [-12.975, -13.237, 16.389], [-10.735, -17.731, 16.12], [-8.149, -16.861, 16.237], [-13.046, -15.849, 16.044], [-10.698, -20.508, 16.28], [-8.221, -19.465, 16.075], [-13.051, -18.59, 16.511], [-10.624, -23.17, 16.166], [-8.256, -22.286, 16.469], [-13.11, -21.243, 16.306], [-10.541, -12.453, 16.189], [-8.041, -24.925, 16.306], [-13.032, -24.039, 16.522], [-11.867, -14.126, 18.563], [-9.406, -13.202, 18.569], [-6.959, -12.33, 18.612], [-11.853, -16.81, 18.565], [-9.409, -15.942, 18.582], [-6.952, -15.031, 18.53], [-11.84, -19.508, 18.548], [-9.395, -18.621, 18.442], [-6.95, -17.702, 18.554], [-11.859, -22.189, 18.565], [-9.429, -21.318, 18.522], [-6.978, -20.419, 18.536], [-11.844, -24.89, 18.565], [-9.434, -24.051, 18.545], [-6.974, -23.108, 18.592], [-10.631, -15.028, 20.848], [-8.179, -14.129, 20.848], [-13.083, -13.23, 20.848], [-10.631, -17.726, 20.848], [-8.179, -16.827, 20.848], [-13.083, -15.928, 20.848], [-10.631, -20.424, 20.848], [-8.179, -19.525, 20.848], [-13.083, -18.625, 20.848], [-10.631, -23.122, 20.848], [-8.179, -22.222, 20.848], [-13.083, -21.323, 20.848], [-10.631, -12.331, 20.848], [-8.179, -24.92, 20.848], [-13.083, -24.021, 20.848], [-11.857, -14.129, 23.071], [-9.405, -13.23, 23.071], [-6.953, -12.331, 23.071], [-11.857, -16.827, 23.071], [-9.405, -15.928, 23.071], [-6.953, -15.028, 23.071], [-11.857, -19.524, 23.071], [-9.405, -18.625, 23.071], [-6.953, -17.726, 23.071], [-11.857, -22.222, 23.071], [-9.405, -21.323, 23.071], [-6.953, -20.424, 23.071], [-11.857, -24.92, 23.071], [-9.405, -24.021, 23.071], [-6.953, -23.122, 23.071]]}, "structure_relaxed_by_DFT": {"cell_angstrom": [[-7.357, 0.0, 0.0], [0.0, -13.488, 0.0], [0.0, 0.0, 28.571]], "elements": ["O", "O", "O", "O", "O", "O", "O", "O", "Ca", "Ca", "Ca", "Ca", "Mo", "Mo", "Mo", "Mo", "O", "O", "O", "O", "O", "O", "O", "O", "O", "O", "O", "O", "O", "O", "O", "O", "Ca", "Ca", "Ca", "Ca", "Mo", "Mo", "Mo", "Mo", "O", "O", "O", "O", "O", "O", "O", "O", "O", "O", "O", "O", "O", "O", "O", "O", "Ca", "Ca", "Ca", "Ca", "Mo", "Mo", "Mo", "Mo", "O", "O", "O", "O", "O", "O", "O", "O", "Mo", "Mo", "Mo", "Mo", "Mo", "Mo", "Mo", "Mo", "Mo", "Mo", "Mo", "Mo", "Mo", "Mo", "Mo", "Mo", "Mo", "Mo", "Mo", "Mo", "Mo", "Mo", "Mo", "Mo", "Mo", "Mo", "Mo", "Mo", "Mo", "Mo", "Mo", "Mo", "Mo", "Mo", "Mo", "Mo", "Mo", "Mo", "Mo", "Mo", "Mo", "Mo", "Mo", "Mo", "Mo", "Mo", "Mo", "Mo", "Mo", "Mo", "Mo", "Mo", "Mo", "Mo", "Mo", "Mo", "Mo", "Mo", "Mo", "Mo"], "positions_angstrom": [[-1.695, -0.825, 5.5], [-1.695, -7.569, 5.5], [-1.399, -4.53, 6.372], [-1.399, -11.275, 6.372], [-6.949, -2.342, 6.59], [-6.949, -9.086, 6.59], [-5.829, -4.943, 6.787], [-5.829, -11.687, 6.787], [-5.646, -0.516, 7.315], [-5.646, -7.26, 7.315], [-3.587, -4.119, 7.288], [-3.587, -10.863, 7.288], [-1.885, -0.638, 7.173], [-1.885, -7.382, 7.173], [-7.3, -3.962, 7.171], [-7.3, -10.707, 7.171], [-3.403, -6.41, 7.366], [-3.403, -13.154, 7.366], [-2.314, -2.236, 7.869], [-2.314, -8.981, 7.869], [-0.401, -13.444, 7.966], [-0.401, -6.7, 7.966], [-5.136, -2.64, 8.541], [-5.136, -9.384, 8.541], [-0.275, -3.972, 8.938], [-0.275, -10.716, 8.938], [-5.15, -6.634, 9.483], [-5.15, -13.378, 9.483], [-3.348, -4.417, 9.581], [-3.348, -11.161, 9.581], [-2.224, -0.264, 10.025], [-2.224, -7.008, 10.025], [-1.839, -2.646, 10.274], [-1.839, -9.391, 10.274], [0.0, -6.019, 10.274], [0.0, -12.763, 10.274], [-5.518, -2.646, 10.274], [-5.518, -9.391, 10.274], [-3.678, -6.019, 10.274], [-3.678, -12.763, 10.274], [-6.946, -1.658, 10.495], [-7.006, -8.379, 10.736], [-5.835, -4.25, 11.007], [-5.833, -10.998, 10.958], [-4.112, -2.043, 11.192], [-4.019, -8.77, 11.016], [-1.549, -4.557, 11.559], [-1.524, -11.435, 11.694], [-3.878, -5.996, 12.076], [-4.021, -12.756, 12.0], [-1.352, -1.738, 12.525], [-1.585, -9.005, 12.744], [-7.267, -6.304, 12.581], [-6.617, -13.415, 12.874], [-5.815, -2.414, 13.897], [-5.803, -9.069, 13.017], [-5.512, -4.642, 13.287], [-5.512, -11.421, 13.282], [-3.473, -1.29, 13.311], [-3.672, -8.089, 13.215], [-1.8, -5.093, 13.234], [-1.961, -11.044, 13.411], [-7.368, -1.297, 13.694], [-7.3, -8.111, 12.924], [-3.23, -4.068, 14.007], [-3.57, -10.214, 14.019], [-2.316, -6.574, 14.391], [-2.6, -12.645, 14.171], [-0.371, -4.529, 14.433], [-0.264, -11.118, 14.204], [0.032, -7.814, 14.829], [-1.675, -1.911, 14.982], [-10.567, -15.128, 16.386], [-8.077, -14.085, 16.272], [-12.968, -13.243, 16.33], [-10.71, -17.748, 16.057], [-8.156, -16.898, 16.202], [-13.03, -15.902, 16.008], [-10.678, -20.504, 16.219], [-8.191, -19.518, 15.991], [-13.04, -18.587, 16.422], [-10.622, -23.166, 16.088], [-8.243, -22.329, 16.366], [-13.111, -21.27, 16.262], [-10.552, -12.423, 16.141], [-8.049, -24.952, 16.183], [-13.034, -24.047, 16.428], [-11.857, -14.144, 18.485], [-9.385, -13.228, 18.49], [-6.938, -12.356, 18.527], [-11.84, -16.838, 18.508], [-9.394, -15.953, 18.511], [-6.942, -15.063, 18.452], [-11.823, -19.528, 18.473], [-9.382, -18.637, 18.387], [-6.94, -17.736, 18.49], [-11.835, -22.217, 18.504], [-9.393, -21.337, 18.442], [-6.948, -20.445, 18.48], [-11.828, -24.915, 18.496], [-9.409, -24.068, 18.475], [-6.946, -23.136, 18.499], [-10.614, -15.046, 20.76], [-8.161, -14.147, 20.76], [-13.066, -13.247, 20.76], [-10.614, -17.744, 20.76], [-8.161, -16.844, 20.76], [-13.066, -15.945, 20.76], [-10.614, -20.441, 20.76], [-8.161, -19.542, 20.76], [-13.066, -18.643, 20.76], [-10.614, -23.139, 20.76], [-8.161, -22.24, 20.76], [-13.066, -21.34, 20.76], [-10.614, -12.348, 20.76], [-8.161, -24.937, 20.76], [-13.066, -24.038, 20.76], [-11.84, -14.146, 22.982], [-9.387, -13.247, 22.982], [-6.935, -12.348, 22.982], [-11.84, -16.844, 22.982], [-9.387, -15.945, 22.982], [-6.935, -15.046, 22.982], [-11.84, -19.542, 22.982], [-9.387, -18.643, 22.982], [-6.935, -17.744, 22.982], [-11.84, -22.24, 22.982], [-9.387, -21.34, 22.982], [-6.935, -20.441, 22.982], [-11.84, -24.937, 22.982], [-9.387, -24.038, 22.982], [-6.935, -23.139, 22.982]]}, "run_times": ["search of a film's placings with PET-MAD (132 atoms): 205 s on 16 vCPUs (AMD EPYC).", "r²SCAN+rVV10 relaxation of a slab, 5 runs (60 to 132 atoms): 45 to 962 s each on 16 vCPUs (AMD EPYC).", "r²SCAN+rVV10 levels of a slab (132 atoms): 130 s on 16 vCPUs (Intel Xeon)."]}